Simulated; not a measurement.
{"formula": "Nb2PtAu2", "space_group": "Immm", "property": "orbital make-up of the electronic states", "method": {"name": "r²SCAN, with Löwdin's projections of the states", "program": "our DFT code", "known_error": "In our tests on 61 crystals, our DFT code and VASP agreed within 0.05 eV on a centre and 1 point on a share nine times in ten, but another choice of orbitals often changes a share by 10 to 60% of itself, and typically moves a centre by 0.1 eV, or by 0.3 for an early metal's d and 0.7 for a metal's p."}, "notes": ["Our DFT code projects the states on free atoms' orbitals, made orthogonal by Löwdin's method, and our own script averages over energy, so counts and shares are approximate.", "A shell's centre is the mean energy of the middle 80% of its filled states, over all its element's atoms, and its marks are the means around their 10% and 90% points. Its count includes its share of the bonds, so a formally empty shell has one too.", "Energies are from the Fermi level, and states are counted down to −12 eV, or −17 for Nb 4d. A shell may have gaps between its marks, so its centre is a mean and needn't be a level. Weight in a distant band can pull a mark far out, and the centre too.", "Densities of states are of both spins, and are converged to about 5%, except beside narrow peaks and in dips. Those at the Fermi level are averaged over about 0.1 eV, so beside a steep edge they take in its tail.", "The rest of the states lies in shells that aren't named, such as most elements' outer s, or in no orbital, as between the atoms. Most metals' empty p shells aren't projected on, so their neighbours' counts and shares take in part of that weight.", "These states are calculated without spin–orbit coupling, which would split Au 5d and Pt 5d."], "structure": {"cell": {"a": 2.863, "b": 4.11, "c": 14.339}, "sites": [["Nb", "4i", 0, 0, 0.4037], ["Pt", "2a", 0, 0, 0], ["Au", "4i", 0, 0, 0.1987]], "relaxed_in": "r²SCAN", "starting_structure": "a calculated one from the Alexandria database"}, "values": {"filled_shells": {"Nb 4d": {"electrons_per_atom": 4.3, "centre_eV": -2.46, "lower_mark_eV": -6.1, "upper_mark_eV": -0.4}, "Pt 5d": {"electrons_per_atom": 8.8, "centre_eV": -4.13, "lower_mark_eV": -5.9, "upper_mark_eV": -2.1}, "Au 5d": {"electrons_per_atom": 9.6, "centre_eV": -5.19, "lower_mark_eV": -6.8, "upper_mark_eV": -3.1}}, "states_at_the_fermi_level_per_eV_per_atom": 0.7, "mean_states_per_eV_per_atom_in_ranges_from_the_fermi_level": {"−1.5 to 0 eV": 0.73, "−0.3 to 0 eV": 0.68, "0 to 0.3 eV": 0.6, "0 to 1.5 eV": 0.62}, "shares_at_the_fermi_level_percent": {"Nb 4d": 66, "Pt 5d": 14, "Au 5d": 8, "the rest": 11}, "states_at_the_fermi_level_per_eV_per_atom_of_its_element": {"Nb 4d": 1.15, "Pt 5d": 0.5, "Au 5d": 0.14}}, "ground_state": {"method": "r²SCAN", "program": "our DFT code", "energy_above_hull_meV_per_atom": 38, "magnetic_order": "none"}, "notes_on_the_results": {"notes": ["Within 1.5 eV of the Fermi level the density of states, per eV and atom and averaged over about 0.1 eV, is highest (0.95) at −1.10 eV. Within 1.5 eV of the Fermi level it is lowest (0.52) at +1.00 eV."]}, "run_times": {"this_property": ["Our DFT code, r²SCAN single point with density of states (5 atoms, 13×13×13 k-mesh, 23×23×23 k-mesh for the density of states): 37 s on 16 vCPUs (AMD EPYC)."]}}